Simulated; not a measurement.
{"material": "Lu on GaAs(110)", "family": "semiconductors under one contact", "design": {"semiconductor": "GaAs", "face": "(110)", "contact": "Lu"}, "name": "Lu on GaAs(110)", "semiconductor": "GaAs", "semiconductor_face": "(110)", "contact": "Lu", "contact_structure": "hcp", "contact_space_group": "P6_3/mmc", "spin": "none, so any magnetic order is left out", "terminating_element": null, "segregated_element": null, "method": "Periodic cells of alternating semiconductor and contact, each with two interfaces and its own orientation of the contact, which takes the strain. The learned potential PET-MAD chose each cell's endings and arrangement. Our DFT code then relaxed all but the semiconductor's middle in r²SCAN (PAW, 480 eV). A barrier joins r²SCAN's Fermi level to the bulk's HSE06 band edges through the electrostatic potential in that middle, with spin–orbit coupling in the valence edge. It and the interface energy are means of the cell's two interfaces. The interface energy is against the bulk semiconductor and the strained contact, whose strain energy is the learned potential's, at the chemical potentials given, and against the pure element for any added atoms. A relaxation has settled once its forces are under 0.12 eV/Å and the next step promises under 0.03 eV, or once they are under 0.35 eV/Å and two steps have gained under 0.03 eV.", "check_against_measurements": {"summary": "The calculated electron barriers were compared with 84 published values, for cleanly laid metals and a few silicides on 16 semiconductors, and their difference between two semiconductors under one contact was 0.42 eV off (root mean square), or 0.38 eV without two partly finished cases. Diamond, SiC, GaN and ZnO were then set aside, as their barriers had been 0.6 to 1.2 eV off in separate checks of changing the contact, and on the other eleven it was 0.30 eV off, against 0.58 eV for predicting none, with barriers that were 0.16 eV too low on average, and nearly 0.4 eV on ZnS, ZnTe and CdTe. The difference between two contacts on one III–V crystal was worse than predicting none, and so was that between two nitrides or other such compounds on Si or Ge. On Ge, counting a later comparison, six of the seven contacts that were calculated under 0.35 eV measure 0.49 to 0.60. The ordered alloys, InAs, GaSb, AlSb, AlP, BP, BAs, BeTe, CdSe, the polar faces of CdS, compound contacts on any of these but Si and Ge, hole barriers, interface energies and the effect of changing the face are unchecked.", "properties": {"electron barrier": {"bar": "missed, with an error in a change of 0.42 eV, against a bar of 0.40 and 1.50 for predicting no change, once two partly finished cases are counted", "least_change_taken_as_resolved": "0.45 eV"}}, "failed": {"a barrier's change between two contacts on one III–V crystal": "an error in a change of 0.22 eV, against a bar of 0.40 and 0.17 for predicting no change", "a barrier's change between two nitrides or other such compounds on Si or Ge": "an error in a change of 0.36 eV, against a bar of 0.40 and 0.26 for predicting no change"}}, "known_limit": "Where our DFT code holds a lanthanide's 4f shell in the core, it uses pslibrary's PAW files with an added f projector. That projector was set by agreement with VASP, so a repeat in VASP isn't wholly independent.", "notes": ["arsenic's chemical potential is against its layers as r²SCAN relaxed them, which lie much further apart than in grey arsenic", "the 4f electrons of Lu are held in the core, as for a trivalent atom", "every interface is clean and at 0 K; the search lets the outer 3 to 4 Å of each crystal mix, which for a reactive metal can take up most or all of the contact, as that may be only 11 Å thick", "the search is short and can miss the lowest arrangement, and the barriers have no image lowering or band bending", "the k-mesh is shifted to leave out the zone's centre, so states at a band's very edge aren't sampled; a negative barrier means that the Fermi level lies in the band, and its size is rough", "VASP supplied the band edges' small steps from the k-mesh to the true extrema, and the spin–orbit shift"], "caution": "Some of these results are doubtful; see the notes after them.", "electron_barrier_eV": 0.51, "hole_barrier_eV": 0.71, "hse06_band_gap_eV": 1.23, "interface_energy_J_per_m2": -2.81, "values_are": "means over the cells", "cells_without_a_result": 0, "barrier_standard_error_eV": 0.07, "barrier_standard_error_is": "from the 0.14 eV by which such a contact's cells usually scatter", "chemical_potentials_against_the_elements_eV": {"Ga": -0.45, "As": -0.45, "Lu": 0.0}, "cells": [{"contact_face": "(10-10)", "contact_strains_percent": [3.7, -5.0], "area_angstrom2": 113.7, "formula": "As65Ga60Lu56", "electron_barrier_eV": 0.51, "hole_barrier_eV": 0.72, "interface_energy_J_per_m2": -2.94, "rough_electron_barriers_at_the_semiconductors_upper_and_lower_faces_from_the_field_in_its_middle_eV": [0.67, 0.35], "depth_of_the_deepest_atom_whose_bonding_differs_from_the_bulks_angstrom": 6.0, "k_mesh": [6, 2, 1], "largest_force_eV_per_angstrom": 0.115, "relaxation_settled": true, "thickest_mixed_layer_angstrom": 7.7, "contact_atoms": 56, "contact_atoms_over_3.6_angstrom_from_the_semiconductors": 3, "structure_from_the_learned_potential": {"lattice_angstrom": [[0.0, 5.671, 0.0], [-20.049, 0.0, 0.0], [-8.472, -1.983, 37.408]], "species": ["Lu", "Lu", "Lu", "Lu", "Lu", "Lu", "Ga", "As", "As", "As", "Lu", "Lu", "Ga", "As", "Lu", "Lu", "As", "Lu", "Lu", "Lu", "As", "Ga", "Lu", "Ga", "As", "As", "Lu", "As", "Ga", "Lu", "Lu", "Ga", "Lu", "Lu", "Ga", "Ga", "As", "Ga", "Ga", "As", "Ga", "As", "Ga", "As", "As", "Ga", "As", "Ga", "As", "Ga", "As", "Ga", "As", "Ga", "As", "Ga", "As", "Ga", "As", "Ga", "As", "Ga", "As", "Ga", "As", "Ga", "As", "Ga", "As", "Ga", "As", "Ga", "As", "Ga", "As", "Ga", "As", "Ga", "As", "Ga", "As", "Ga", "As", "Ga", "As", "Ga", "As", "Ga", "As", "Ga", "As", "Ga", "As", "Ga", "As", "Ga", "As", "Ga", "As", "Ga", "As", "Ga", "As", "Ga", "As", "Ga", "As", "Ga", "As", "Ga", "As", "Ga", "As", "Ga", "As", "As", "As", "As", "As", "As", "Ga", "Ga", "Ga", "Ga", "Ga", "Ga", "Lu", "Lu", "Ga", "Ga", "Lu", "As", "Lu", "As", "Ga", "Lu", "Lu", "As", "As", "As", "Lu", "As", "Lu", "Lu", "As", "Lu", "Ga", "Lu", "Ga", "As", "Lu", "Lu", "Lu", "As", "Ga", "Lu", "As", "Lu", "Lu", "As", "Lu", "Lu", "Ga", "Lu", "Lu", "Lu", "Lu", "Lu", "Lu", "Lu", "Lu", "Lu", "Lu", "Lu", "Lu", "Lu", "Lu", "Lu", "Lu", "Lu", "Lu"], "cartesian_positions_angstrom": [[-1.534, 3.309, -16.402], [-8.457, 3.13, -16.1], [-11.896, 3.142, -16.054], [-18.334, 3.5, -15.112], [-5.14, 2.94, -15.093], [-14.895, 3.805, -14.743], [-12.278, 5.836, -15.052], [-5.137, 5.571, -14.228], [-2.479, 1.919, -14.228], [-10.069, 4.683, -14.46], [-2.589, 4.693, -13.553], [-16.534, 6.524, -14.108], [-13.211, 1.909, -13.575], [-7.376, 2.146, -13.498], [-7.655, 4.927, -12.988], [-10.135, 1.72, -13.51], [-19.998, 4.848, -12.695], [-0.28, 2.021, -12.405], [-12.253, 4.488, -12.453], [-4.105, 1.717, -12.017], [-15.032, 5.102, -11.945], [-4.837, 4.48, -11.491], [-14.977, 2.354, -11.23], [-12.205, 1.445, -11.171], [-17.617, 2.226, -11.969], [-10.247, 3.092, -11.145], [-7.582, 2.41, -10.563], [-1.822, 1.93, -10.119], [-7.268, 5.288, -10.24], [-17.712, 4.864, -10.95], [-1.936, 4.825, -10.26], [-5.145, 0.762, -9.585], [-10.124, 5.526, -9.791], [-13.977, 5.464, -9.313], [-19.213, 1.262, -9.727], [-14.12, 2.564, -8.294], [-20.034, 4.526, -8.143], [-18.255, 2.78, -8.03], [-5.798, 2.736, -8.063], [-4.047, 4.482, -8.132], [-9.98, 2.427, -8.292], [-7.983, 4.117, -8.108], [-1.945, 2.989, -7.861], [-16.248, 4.292, -8.243], [-11.958, 4.162, -8.021], [-12.029, 0.0, -6.015], [-14.034, 1.418, -6.015], [-8.019, 0.0, -6.015], [-10.024, 1.418, -6.015], [-4.01, 0.0, -6.015], [-6.015, 1.418, -6.015], [0.0, 0.0, -6.015], [-2.005, 1.418, -6.015], [-16.039, 0.0, -6.015], [-18.044, 1.418, -6.015], [-10.024, 2.835, -4.01], [-12.029, 4.253, -4.01], [-6.015, 2.835, -4.01], [-8.019, 4.253, -4.01], [-2.005, 2.835, -4.01], [-4.01, 4.253, -4.01], [-18.044, 2.835, -4.01], [0.0, 4.253, -4.01], [-14.034, 2.835, -4.01], [-16.039, 4.253, -4.01], [-8.019, 0.0, -2.005], [-10.024, 1.418, -2.005], [-4.01, 0.0, -2.005], [-6.015, 1.418, -2.005], [0.0, 0.0, -2.005], [-2.005, 1.418, -2.005], [-16.039, 0.0, -2.005], [-18.044, 1.418, -2.005], [-12.029, 0.0, -2.005], [-14.034, 1.418, -2.005], [-6.015, 2.835, 0.0], [-8.019, 4.253, 0.0], [-2.005, 2.835, 0.0], [-4.01, 4.253, 0.0], [-18.044, 2.835, 0.0], [0.0, 4.253, 0.0], [-14.034, 2.835, 0.0], [-16.039, 4.253, 0.0], [-10.024, 2.835, 0.0], [-12.029, 4.253, 0.0], [-4.01, 0.0, 2.005], [-6.015, 1.418, 2.005], [0.0, 0.0, 2.005], [-2.005, 1.418, 2.005], [-16.039, 0.0, 2.005], [-18.044, 1.418, 2.005], [-12.029, 0.0, 2.005], [-14.034, 1.418, 2.005], [-8.019, 0.0, 2.005], [-10.024, 1.418, 2.005], [-2.005, 2.835, 4.01], [-4.01, 4.253, 4.01], [-18.044, 2.835, 4.01], [0.0, 4.253, 4.01], [-14.034, 2.835, 4.01], [-16.039, 4.253, 4.01], [-10.024, 2.835, 4.01], [-12.029, 4.253, 4.01], [-6.015, 2.835, 4.01], [-8.019, 4.253, 4.01], [0.0, 0.0, 6.015], [-2.005, 1.418, 6.015], [-16.039, 0.0, 6.015], [-18.044, 1.418, 6.015], [-12.029, 0.0, 6.015], [-14.034, 1.418, 6.015], [-8.019, 0.0, 6.015], [-10.024, 1.418, 6.015], [-4.01, 0.0, 6.015], [-6.015, 1.418, 6.015], [-11.892, 4.315, 8.243], [-8.163, 4.354, 8.028], [-19.468, 4.309, 8.101], [-4.256, 4.518, 8.207], [-15.658, 4.431, 7.977], [-19.218, 1.887, 8.083], [-6.185, 2.931, 7.924], [-9.99, 2.73, 8.073], [-2.554, 2.664, 8.639], [-13.947, 2.645, 8.212], [-10.547, 6.417, 9.541], [-1.679, 5.67, 8.826], [-16.833, 2.972, 9.842], [-18.203, 5.836, 9.6], [-15.418, 0.492, 9.693], [-12.242, 4.402, 11.037], [-6.406, 2.022, 10.195], [-7.053, 4.998, 10.459], [-11.958, 1.618, 11.531], [-4.109, 0.764, 10.22], [-0.267, 2.723, 10.592], [-9.338, 2.406, 12.25], [-9.471, 5.149, 11.831], [-0.205, 5.517, 11.394], [-14.948, 4.499, 11.636], [-14.527, 1.714, 12.408], [-17.987, 2.55, 12.342], [-17.502, 5.414, 12.302], [-5.18, 2.696, 12.634], [-2.301, 2.822, 12.536], [-11.401, 5.788, 14.106], [-5.368, 5.532, 12.695], [-2.623, 5.66, 12.724], [-12.126, 2.999, 14.106], [-7.426, 2.619, 14.362], [-7.788, 5.461, 14.054], [0.068, 3.883, 13.808], [-14.755, 4.511, 14.477], [-17.6, 4.881, 15.232], [-4.894, 4.373, 14.963], [-17.226, 2.017, 15.006], [-9.609, 5.459, 16.363], [-2.516, 2.631, 15.237], [-9.772, 2.63, 15.772], [-1.916, 5.524, 15.525], [-13.972, 1.611, 15.938], [-5.36, 1.366, 16.038], [0.115, 1.641, 15.984], [-3.715, 4.393, 17.612], [-6.939, 4.166, 16.982], [-9.535, 4.092, 18.894], [-12.728, 4.251, 17.233], [-16.182, 4.048, 17.687], [0.151, 4.226, 17.11], [-4.544, 1.536, 19.493], [-7.765, 1.343, 18.67], [-11.393, 1.291, 18.267], [-14.539, 1.164, 19.118], [-18.118, 1.254, 18.293], [-1.582, 1.441, 18.306], [-6.108, 4.325, 20.167], [-8.676, 4.201, 22.064], [-12.16, 3.998, 20.649], [-15.444, 3.99, 21.065], [-18.753, 4.077, 20.219], [-2.616, 4.452, 20.519]]}, "structure_relaxed_in_r2scan": {"lattice_angstrom": [[0.0, 5.671, 0.0], [-20.049, 0.0, 0.0], [-8.505, -1.944, 37.533]], "species": ["Lu", "Lu", "Lu", "Lu", "Lu", "Lu", "Ga", "As", "As", "As", "Lu", "Lu", "Ga", "As", "Lu", "Lu", "As", "Lu", "Lu", "Lu", "As", "Ga", "Lu", "Ga", "As", "As", "Lu", "As", "Ga", "Lu", "Lu", "Ga", "Lu", "Lu", "Ga", "Ga", "As", "Ga", "Ga", "As", "Ga", "As", "Ga", "As", "As", "Ga", "As", "Ga", "As", "Ga", "As", "Ga", "As", "Ga", "As", "Ga", "As", "Ga", "As", "Ga", "As", "Ga", "As", "Ga", "As", "Ga", "As", "Ga", "As", "Ga", "As", "Ga", "As", "Ga", "As", "Ga", "As", "Ga", "As", "Ga", "As", "Ga", "As", "Ga", "As", "Ga", "As", "Ga", "As", "Ga", "As", "Ga", "As", "Ga", "As", "Ga", "As", "Ga", "As", "Ga", "As", "Ga", "As", "Ga", "As", "Ga", "As", "Ga", "As", "Ga", "As", "Ga", "As", "Ga", "As", "As", "As", "As", "As", "As", "Ga", "Ga", "Ga", "Ga", "Ga", "Ga", "Lu", "Lu", "Ga", "Ga", "Lu", "As", "Lu", "As", "Ga", "Lu", "Lu", "As", "As", "As", "Lu", "As", "Lu", "Lu", "As", "Lu", "Ga", "Lu", "Ga", "As", "Lu", "Lu", "Lu", "As", "Ga", "Lu", "As", "Lu", "Lu", "As", "Lu", "Lu", "Ga", "Lu", "Lu", "Lu", "Lu", "Lu", "Lu", "Lu", "Lu", "Lu", "Lu", "Lu", "Lu", "Lu", "Lu", "Lu", "Lu", "Lu", "Lu"], "cartesian_positions_angstrom": [[-1.448, 3.225, -16.266], [-8.488, 3.093, -16.168], [-11.88, 3.125, -16.144], [-18.245, 3.451, -15.06], [-5.177, 2.936, -15.235], [-14.828, 3.799, -14.781], [-12.254, 5.839, -15.175], [-5.232, 5.572, -14.389], [-2.556, 1.883, -14.139], [-9.971, 4.772, -14.622], [-2.785, 4.68, -13.482], [-16.407, 6.54, -14.086], [-13.171, 1.907, -13.639], [-7.322, 2.113, -13.449], [-7.67, 4.905, -13.028], [-10.142, 1.746, -13.557], [-20.205, 4.889, -12.548], [-0.355, 2.096, -12.386], [-12.275, 4.563, -12.561], [-4.428, 1.648, -12.098], [-15.019, 5.101, -11.849], [-4.948, 4.374, -11.418], [-14.961, 2.356, -11.285], [-12.126, 1.508, -11.228], [-17.632, 2.23, -12.037], [-10.231, 3.275, -11.313], [-7.734, 2.472, -10.546], [-1.819, 1.964, -10.1], [-7.23, 5.375, -10.264], [-17.746, 4.855, -11.021], [-1.992, 4.877, -10.201], [-4.921, 0.705, -9.526], [-10.11, 5.529, -9.789], [-13.914, 5.568, -9.268], [-19.218, 1.26, -9.739], [-14.191, 2.644, -8.262], [-20.02, 4.536, -8.154], [-18.206, 2.788, -8.075], [-5.782, 2.656, -8.108], [-4.022, 4.398, -8.069], [-9.928, 2.422, -8.295], [-7.931, 4.125, -8.115], [-1.908, 2.983, -7.847], [-16.19, 4.35, -8.202], [-11.955, 4.132, -8.029], [-12.029, 0.0, -6.015], [-14.034, 1.418, -6.015], [-8.019, 0.0, -6.015], [-10.024, 1.418, -6.015], [-4.01, 0.0, -6.015], [-6.015, 1.418, -6.015], [0.0, 0.0, -6.015], [-2.005, 1.418, -6.015], [-16.039, 0.0, -6.015], [-18.044, 1.418, -6.015], [-10.024, 2.835, -4.01], [-12.029, 4.253, -4.01], [-6.015, 2.835, -4.01], [-8.019, 4.253, -4.01], [-2.005, 2.835, -4.01], [-4.01, 4.253, -4.01], [-18.044, 2.835, -4.01], [0.0, 4.253, -4.01], [-14.034, 2.835, -4.01], [-16.039, 4.253, -4.01], [-8.019, 0.0, -2.005], [-10.024, 1.418, -2.005], [-4.01, 0.0, -2.005], [-6.015, 1.418, -2.005], [0.0, 0.0, -2.005], [-2.005, 1.418, -2.005], [-16.039, 0.0, -2.005], [-18.044, 1.418, -2.005], [-12.029, 0.0, -2.005], [-14.034, 1.418, -2.005], [-6.015, 2.835, 0.0], [-8.019, 4.253, 0.0], [-2.005, 2.835, 0.0], [-4.01, 4.253, 0.0], [-18.044, 2.835, 0.0], [0.0, 4.253, 0.0], [-14.034, 2.835, 0.0], [-16.039, 4.253, 0.0], [-10.024, 2.835, 0.0], [-12.029, 4.253, 0.0], [-4.01, 0.0, 2.005], [-6.015, 1.418, 2.005], [0.0, 0.0, 2.005], [-2.005, 1.418, 2.005], [-16.039, 0.0, 2.005], [-18.044, 1.418, 2.005], [-12.029, 0.0, 2.005], [-14.034, 1.418, 2.005], [-8.019, 0.0, 2.005], [-10.024, 1.418, 2.005], [-2.005, 2.835, 4.01], [-4.01, 4.253, 4.01], [-18.044, 2.835, 4.01], [0.0, 4.253, 4.01], [-14.034, 2.835, 4.01], [-16.039, 4.253, 4.01], [-10.024, 2.835, 4.01], [-12.029, 4.253, 4.01], [-6.015, 2.835, 4.01], [-8.019, 4.253, 4.01], [0.0, 0.0, 6.015], [-2.005, 1.418, 6.015], [-16.039, 0.0, 6.015], [-18.044, 1.418, 6.015], [-12.029, 0.0, 6.015], [-14.034, 1.418, 6.015], [-8.019, 0.0, 6.015], [-10.024, 1.418, 6.015], [-4.01, 0.0, 6.015], [-6.015, 1.418, 6.015], [-11.919, 4.284, 8.203], [-8.158, 4.377, 8.063], [-19.395, 4.267, 8.047], [-4.25, 4.516, 8.196], [-15.543, 4.587, 8.067], [-19.12, 1.602, 8.228], [-6.172, 2.964, 7.891], [-9.984, 2.736, 8.077], [-2.502, 2.681, 8.542], [-13.915, 2.637, 8.206], [-10.43, 6.434, 9.589], [-1.593, 5.659, 8.825], [-16.673, 2.81, 9.827], [-17.66, 5.493, 9.335], [-14.866, 0.591, 9.729], [-12.244, 4.501, 11.014], [-6.371, 2.056, 10.177], [-6.809, 5.008, 10.44], [-11.93, 1.684, 11.474], [-4.002, 0.907, 10.093], [-0.197, 2.799, 10.508], [-9.371, 2.466, 12.318], [-9.365, 5.2, 11.747], [-0.221, 5.522, 11.394], [-14.943, 4.362, 11.685], [-14.46, 1.641, 12.465], [-17.99, 2.528, 12.288], [-17.499, 5.435, 12.14], [-5.168, 2.571, 12.615], [-2.325, 2.743, 12.433], [-11.382, 5.864, 14.11], [-5.417, 5.477, 13.008], [-2.656, 5.569, 12.642], [-12.022, 3.086, 14.002], [-7.473, 2.641, 14.424], [-7.952, 5.458, 14.162], [0.086, 3.875, 13.698], [-14.696, 4.543, 14.486], [-17.636, 4.882, 15.141], [-5.08, 4.116, 15.038], [-17.157, 2.01, 14.973], [-9.668, 5.399, 16.548], [-2.553, 2.536, 15.151], [-9.827, 2.584, 15.89], [-1.859, 5.401, 15.459], [-13.837, 1.689, 15.901], [-5.414, 1.221, 16.013], [0.096, 1.572, 15.896], [-3.764, 4.293, 17.645], [-7.041, 4.112, 17.086], [-9.496, 4.033, 19.115], [-12.646, 4.305, 17.365], [-16.204, 4.087, 17.618], [0.227, 4.114, 16.987], [-4.506, 1.493, 19.537], [-7.79, 1.263, 18.746], [-11.364, 1.286, 18.485], [-14.645, 1.221, 19.085], [-18.152, 1.222, 18.253], [-1.531, 1.308, 18.26], [-6.1, 4.292, 20.297], [-8.643, 4.161, 22.355], [-12.115, 4.041, 20.845], [-15.547, 4.013, 21.094], [-18.826, 4.068, 20.138], [-2.674, 4.503, 20.601]]}}, {"contact_face": "(0001)", "contact_strains_percent": [-5.0, -6.9], "area_angstrom2": 113.7, "formula": "As66Ga61Lu62", "electron_barrier_eV": 0.55, "hole_barrier_eV": 0.67, "interface_energy_J_per_m2": -2.85, "rough_electron_barriers_at_the_semiconductors_upper_and_lower_faces_from_the_field_in_its_middle_eV": [0.45, 0.65], "depth_of_the_deepest_atom_whose_bonding_differs_from_the_bulks_angstrom": 4.1, "k_mesh": [4, 2, 1], "largest_force_eV_per_angstrom": 0.069, "relaxation_settled": true, "thickest_mixed_layer_angstrom": 6.2, "contact_atoms": 62, "contact_atoms_over_3.6_angstrom_from_the_semiconductors": 12, "structure_from_the_learned_potential": {"lattice_angstrom": [[-8.019, 5.671, 0.0], [-4.01, -11.341, 0.0], [1.59, 6.122, 38.741]], "species": ["Lu", "Lu", "Lu", "Lu", "Lu", "Lu", "Lu", "Lu", "Lu", "Lu", "Lu", "Lu", "As", "As", "As", "As", "As", "As", "Ga", "As", "Lu", "Lu", "Lu", "Lu", "Lu", "Lu", "Lu", "Lu", "As", "As", "Ga", "As", "As", "Ga", "Ga", "Lu", "Lu", "Ga", "Lu", "Ga", "Lu", "Lu", "Ga", "Ga", "Ga", "Ga", "Ga", "As", "As", "As", "As", "As", "Ga", "As", "Ga", "As", "Ga", "As", "Ga", "As", "Ga", "As", "Ga", "As", "Ga", "As", "Ga", "As", "Ga", "As", "Ga", "As", "Ga", "As", "Ga", "As", "Ga", "As", "Ga", "As", "Ga", "As", "Ga", "As", "Ga", "As", "Ga", "As", "Ga", "As", "Ga", "As", "Ga", "As", "Ga", "As", "Ga", "As", "Ga", "As", "Ga", "As", "Ga", "As", "Ga", "As", "Ga", "As", "Ga", "As", "Ga", "As", "Ga", "As", "Ga", "As", "Ga", "As", "Ga", "As", "Ga", "As", "As", "As", "As", "Ga", "Ga", "As", "Ga", "As", "Ga", "Ga", "Ga", "Lu", "Ga", "Ga", "Lu", "As", "Lu", "Lu", "Ga", "Lu", "As", "As", "As", "Ga", "As", "Lu", "As", "Lu", "Lu", "Lu", "Lu", "Ga", "Lu", "Lu", "Lu", "Ga", "Ga", "Ga", "As", "Ga", "As", "As", "As", "Lu", "Lu", "Lu", "Lu", "Lu", "Lu", "Lu", "Lu", "Lu", "Lu", "Lu", "Lu", "Lu", "Lu", "Lu", "Lu", "Lu", "Lu", "Lu", "Lu", "Lu", "Lu", "Lu", "Lu"], "cartesian_positions_angstrom": [[-7.631, -4.538, -16.887], [-7.856, -0.849, -16.44], [-10.653, 0.788, -15.901], [-6.297, 1.751, -16.094], [-3.59, 3.149, -16.808], [-6.251, 5.16, -16.27], [-3.673, -0.232, -16.638], [-5.169, -2.837, -16.582], [-1.098, 1.307, -15.738], [-10.355, -2.733, -16.094], [-5.138, -6.626, -15.984], [-1.07, -2.122, -15.724], [-8.365, 1.089, -14.271], [-7.632, -6.243, -14.807], [-7.626, -2.778, -14.546], [-3.535, -2.365, -14.354], [-3.94, 1.382, -14.335], [-7.709, 5.2, -13.958], [-3.752, -8.842, -13.471], [-3.742, -6.174, -13.55], [-9.226, -1.262, -12.894], [-5.696, -0.73, -13.648], [-9.284, -4.924, -13.027], [-6.912, 2.859, -12.689], [-2.122, -0.158, -12.675], [-5.825, -4.412, -13.315], [-2.486, -3.81, -12.26], [-6.643, -7.934, -12.907], [-6.842, -0.027, -11.31], [-5.206, -9.206, -10.726], [-10.517, -3.369, -10.908], [-4.849, 3.993, -11.487], [-0.898, -2.008, -10.876], [-4.419, -1.07, -10.754], [-4.857, -3.647, -10.517], [-4.164, -6.491, -10.736], [-6.194, 5.363, -9.653], [-7.047, -5.572, -11.002], [-7.607, -2.772, -10.463], [-9.185, -0.152, -10.046], [-1.924, 0.056, -8.998], [-2.29, -3.458, -8.666], [-10.103, -3.02, -8.187], [-5.958, -8.371, -8.179], [-5.866, -3.043, -8.156], [-5.915, 2.802, -7.996], [-7.444, 1.759, -9.612], [-7.992, -6.895, -8.152], [-4.105, -1.311, -8.13], [-8.115, -1.488, -8.066], [-3.911, -6.988, -8.04], [-8.083, 4.166, -7.837], [-4.01, 0.0, -6.015], [-6.015, -4.253, -6.015], [-8.019, -5.671, -6.015], [-6.015, 1.418, -6.015], [-4.01, -11.341, -6.015], [-2.005, -4.253, -6.015], [-4.01, -5.671, -6.015], [-2.005, 1.418, -6.015], [-8.019, 0.0, -6.015], [-10.024, -4.253, -6.015], [-6.015, -8.506, -4.01], [-4.01, -1.418, -4.01], [-6.015, -2.835, -4.01], [-8.019, -7.088, -4.01], [-10.024, -2.835, -4.01], [-8.019, 4.253, -4.01], [-2.005, -2.835, -4.01], [-4.01, -7.088, -4.01], [-6.015, 2.835, -4.01], [-8.019, -1.418, -4.01], [-4.01, -5.671, -2.005], [-2.005, 1.418, -2.005], [-4.01, 0.0, -2.005], [-6.015, -4.253, -2.005], [-8.019, 0.0, -2.005], [-10.024, -4.253, -2.005], [0.0, 0.0, -2.005], [-2.005, -4.253, -2.005], [-8.019, -5.671, -2.005], [-6.015, 1.418, -2.005], [-2.005, -2.835, 0.0], [-4.01, -7.088, 0.0], [-6.015, -8.506, 0.0], [-4.01, -1.418, 0.0], [-6.015, 2.835, 0.0], [-8.019, -1.418, 0.0], [-10.024, -2.835, 0.0], [-8.019, 4.253, 0.0], [-6.015, -2.835, 0.0], [-8.019, -7.088, 0.0], [0.0, 0.0, 2.005], [-2.005, -4.253, 2.005], [-4.01, -5.671, 2.005], [-6.015, -9.924, 2.005], [-8.019, -5.671, 2.005], [-6.015, 1.418, 2.005], [-8.019, 0.0, 2.005], [-10.024, -4.253, 2.005], [-4.01, 0.0, 2.005], [-6.015, -4.253, 2.005], [-10.024, -2.835, 4.01], [-8.019, 4.253, 4.01], [-2.005, -2.835, 4.01], [-4.01, -7.088, 4.01], [-6.015, -2.835, 4.01], [-8.019, -7.088, 4.01], [-6.015, 2.835, 4.01], [-8.019, -1.418, 4.01], [-6.015, -8.506, 4.01], [-4.01, -1.418, 4.01], [-8.019, 0.0, 6.015], [-10.024, -4.253, 6.015], [0.0, 0.0, 6.015], [-2.005, -4.253, 6.015], [-4.01, 0.0, 6.015], [-6.015, -4.253, 6.015], [-8.019, -5.671, 6.015], [-6.015, 1.418, 6.015], [-4.01, -5.671, 6.015], [-2.005, 1.418, 6.015], [-7.908, -1.439, 8.181], [-3.948, -7.014, 8.001], [-8.133, -6.584, 8.242], [-2.016, -2.622, 8.013], [-9.984, -2.879, 8.114], [-8.259, 4.744, 8.29], [-5.851, -2.978, 8.078], [-4.137, -1.24, 8.109], [-2.821, 2.081, 8.224], [-5.254, 1.274, 8.403], [-6.212, 3.609, 8.964], [-9.921, 0.335, 8.818], [-5.977, -7.233, 9.398], [-4.886, -4.908, 9.528], [-7.88, -5.061, 10.632], [-10.158, -3.416, 10.557], [-3.378, -2.588, 10.502], [-4.038, 2.269, 10.811], [-6.552, 0.445, 10.425], [-7.979, 5.857, 10.952], [-6.133, -2.689, 11.314], [-9.039, 1.475, 11.204], [-5.877, 4.256, 11.439], [-3.302, -5.345, 11.521], [-6.206, -7.217, 11.916], [-3.572, -7.835, 12.726], [-2.672, -0.116, 11.598], [-8.487, -1.354, 11.854], [-5.595, -4.568, 13.292], [-7.212, 2.398, 13.008], [-5.103, -0.63, 12.999], [-10.974, -4.175, 14.802], [-8.456, -6.812, 13.79], [-2.203, -4.667, 14.014], [-1.869, 1.446, 13.877], [-1.912, -1.716, 13.509], [-8.338, -4.013, 14.319], [-7.83, 4.826, 14.548], [-5.761, -7.094, 14.738], [-9.528, -1.798, 14.708], [-7.587, -0.082, 14.331], [-4.584, 1.77, 14.274], [-4.117, -2.616, 14.741], [-6.613, -2.095, 16.037], [-9.155, 3.401, 16.783], [-9.344, -3.401, 17.224], [-6.871, -5.401, 16.63], [-6.096, 4.933, 16.803], [-3.704, -0.359, 16.469], [-6.462, 1.611, 16.322], [-3.82, -3.973, 17.107], [-0.701, 1.018, 17.187], [-9.065, -0.074, 17.113], [-3.823, -7.256, 16.601], [-3.347, 2.829, 16.658], [-5.344, 2.996, 19.19], [-8.082, 4.851, 19.727], [-8.387, 1.671, 19.628], [-8.536, -1.824, 19.866], [-8.596, -5.343, 19.765], [-2.873, 1.001, 19.784], [-3.142, -2.244, 19.862], [-3.23, -5.626, 19.99], [-11.347, -3.412, 20.032], [-5.858, -0.356, 18.969], [-6.036, -3.699, 19.188], [-5.929, -7.28, 19.312]]}, "structure_relaxed_in_r2scan": {"lattice_angstrom": [[-8.019, 5.671, 0.0], [-4.01, -11.341, 0.0], [1.618, 6.176, 38.9]], "species": ["Lu", "Lu", "Lu", "Lu", "Lu", "Lu", "Lu", "Lu", "Lu", "Lu", "Lu", "Lu", "As", "As", "As", "As", "As", "As", "Ga", "As", "Lu", "Lu", "Lu", "Lu", "Lu", "Lu", "Lu", "Lu", "As", "As", "Ga", "As", "As", "Ga", "Ga", "Lu", "Lu", "Ga", "Lu", "Ga", "Lu", "Lu", "Ga", "Ga", "Ga", "Ga", "Ga", "As", "As", "As", "As", "As", "Ga", "As", "Ga", "As", "Ga", "As", "Ga", "As", "Ga", "As", "Ga", "As", "Ga", "As", "Ga", "As", "Ga", "As", "Ga", "As", "Ga", "As", "Ga", "As", "Ga", "As", "Ga", "As", "Ga", "As", "Ga", "As", "Ga", "As", "Ga", "As", "Ga", "As", "Ga", "As", "Ga", "As", "Ga", "As", "Ga", "As", "Ga", "As", "Ga", "As", "Ga", "As", "Ga", "As", "Ga", "As", "Ga", "As", "Ga", "As", "Ga", "As", "Ga", "As", "Ga", "As", "Ga", "As", "Ga", "As", "As", "As", "As", "Ga", "Ga", "As", "Ga", "As", "Ga", "Ga", "Ga", "Lu", "Ga", "Ga", "Lu", "As", "Lu", "Lu", "Ga", "Lu", "As", "As", "As", "Ga", "As", "Lu", "As", "Lu", "Lu", "Lu", "Lu", "Ga", "Lu", "Lu", "Lu", "Ga", "Ga", "Ga", "As", "Ga", "As", "As", "As", "Lu", "Lu", "Lu", "Lu", "Lu", "Lu", "Lu", "Lu", "Lu", "Lu", "Lu", "Lu", "Lu", "Lu", "Lu", "Lu", "Lu", "Lu", "Lu", "Lu", "Lu", "Lu", "Lu", "Lu"], "cartesian_positions_angstrom": [[-7.649, -4.532, -17.011], [-7.863, -0.835, -16.552], [-10.677, 0.75, -15.961], [-6.275, 1.754, -16.085], [-3.59, 3.162, -16.877], [-6.268, 5.154, -16.348], [-3.662, -0.243, -16.716], [-5.213, -2.823, -16.607], [-1.074, 1.248, -15.787], [-10.358, -2.72, -16.112], [-5.157, -6.672, -16.019], [-1.057, -2.159, -15.789], [-8.369, 1.042, -14.287], [-7.626, -6.223, -14.865], [-7.643, -2.761, -14.615], [-3.534, -2.338, -14.402], [-3.931, 1.39, -14.391], [-7.698, 5.107, -14.003], [-3.765, -8.897, -13.521], [-3.794, -6.192, -13.592], [-9.253, -1.289, -12.925], [-5.729, -0.704, -13.733], [-9.324, -4.988, -13.054], [-7.003, 2.827, -12.626], [-2.114, -0.161, -12.733], [-5.866, -4.43, -13.335], [-2.621, -3.806, -12.257], [-6.679, -7.916, -12.937], [-6.854, -0.171, -11.303], [-5.158, -9.189, -10.806], [-10.518, -3.339, -11.005], [-4.89, 3.934, -11.454], [-0.987, -2.043, -10.902], [-4.404, -1.127, -10.781], [-4.891, -3.674, -10.486], [-4.162, -6.464, -10.748], [-6.088, 5.45, -9.597], [-7.098, -5.622, -11.106], [-7.697, -2.821, -10.394], [-9.236, -0.159, -10.066], [-1.915, 0.039, -9.139], [-2.251, -3.401, -8.652], [-10.094, -3.029, -8.188], [-5.938, -8.398, -8.2], [-5.865, -2.993, -8.145], [-5.932, 2.785, -8.025], [-7.422, 1.632, -9.596], [-7.97, -6.927, -8.138], [-4.072, -1.298, -8.114], [-8.109, -1.497, -8.038], [-3.898, -7.005, -8.039], [-8.045, 4.233, -7.893], [-4.01, 0.0, -6.015], [-6.015, -4.253, -6.015], [-8.019, -5.671, -6.015], [-6.015, 1.418, -6.015], [-4.01, -11.341, -6.015], [-2.005, -4.253, -6.015], [-4.01, -5.671, -6.015], [-2.005, 1.418, -6.015], [-8.019, 0.0, -6.015], [-10.024, -4.253, -6.015], [-6.015, -8.506, -4.01], [-4.01, -1.418, -4.01], [-6.015, -2.835, -4.01], [-8.019, -7.088, -4.01], [-10.024, -2.835, -4.01], [-8.019, 4.253, -4.01], [-2.005, -2.835, -4.01], [-4.01, -7.088, -4.01], [-6.015, 2.835, -4.01], [-8.019, -1.418, -4.01], [-4.01, -5.671, -2.005], [-2.005, 1.418, -2.005], [-4.01, 0.0, -2.005], [-6.015, -4.253, -2.005], [-8.019, 0.0, -2.005], [-10.024, -4.253, -2.005], [0.0, 0.0, -2.005], [-2.005, -4.253, -2.005], [-8.019, -5.671, -2.005], [-6.015, 1.418, -2.005], [-2.005, -2.835, 0.0], [-4.01, -7.088, 0.0], [-6.015, -8.506, 0.0], [-4.01, -1.418, 0.0], [-6.015, 2.835, 0.0], [-8.019, -1.418, 0.0], [-10.024, -2.835, 0.0], [-8.019, 4.253, 0.0], [-6.015, -2.835, 0.0], [-8.019, -7.088, 0.0], [0.0, 0.0, 2.005], [-2.005, -4.253, 2.005], [-4.01, -5.671, 2.005], [-6.015, -9.924, 2.005], [-8.019, -5.671, 2.005], [-6.015, 1.418, 2.005], [-8.019, 0.0, 2.005], [-10.024, -4.253, 2.005], [-4.01, 0.0, 2.005], [-6.015, -4.253, 2.005], [-10.024, -2.835, 4.01], [-8.019, 4.253, 4.01], [-2.005, -2.835, 4.01], [-4.01, -7.088, 4.01], [-6.015, -2.835, 4.01], [-8.019, -7.088, 4.01], [-6.015, 2.835, 4.01], [-8.019, -1.418, 4.01], [-6.015, -8.506, 4.01], [-4.01, -1.418, 4.01], [-8.019, 0.0, 6.015], [-10.024, -4.253, 6.015], [0.0, 0.0, 6.015], [-2.005, -4.253, 6.015], [-4.01, 0.0, 6.015], [-6.015, -4.253, 6.015], [-8.019, -5.671, 6.015], [-6.015, 1.418, 6.015], [-4.01, -5.671, 6.015], [-2.005, 1.418, 6.015], [-7.896, -1.46, 8.164], [-3.961, -7.048, 7.969], [-8.157, -6.517, 8.246], [-2.035, -2.638, 7.988], [-9.981, -2.876, 8.113], [-8.286, 4.748, 8.296], [-5.796, -2.98, 8.097], [-4.105, -1.212, 8.107], [-2.927, 2.134, 8.198], [-5.386, 1.318, 8.447], [-6.208, 3.638, 8.931], [-9.92, 0.296, 8.773], [-6.006, -7.262, 9.4], [-4.899, -4.974, 9.576], [-7.875, -5.091, 10.656], [-10.163, -3.449, 10.556], [-3.399, -2.61, 10.454], [-4.009, 2.204, 10.9], [-6.564, 0.418, 10.465], [-7.955, 5.81, 10.929], [-6.182, -2.78, 11.357], [-9.052, 1.494, 11.16], [-5.832, 4.234, 11.403], [-3.237, -5.373, 11.519], [-6.205, -7.249, 11.956], [-3.569, -7.866, 12.702], [-2.63, -0.19, 11.602], [-8.51, -1.345, 11.837], [-5.555, -4.639, 13.321], [-7.215, 2.383, 12.944], [-5.106, -0.698, 12.913], [-10.977, -4.161, 14.83], [-8.46, -6.872, 13.792], [-2.16, -4.659, 14.039], [-1.834, 1.34, 13.958], [-1.855, -1.69, 13.553], [-8.322, -4.078, 14.445], [-7.696, 4.826, 14.469], [-5.814, -7.18, 14.721], [-9.509, -1.822, 14.692], [-7.551, -0.074, 14.296], [-4.559, 1.689, 14.223], [-4.085, -2.599, 14.758], [-6.62, -2.08, 16.016], [-9.206, 3.486, 16.708], [-9.285, -3.348, 17.291], [-6.797, -5.424, 16.622], [-6.098, 5.029, 16.782], [-3.792, -0.3, 16.421], [-6.505, 1.73, 16.241], [-3.816, -3.946, 17.146], [-0.794, 1.045, 17.275], [-9.067, -0.028, 17.172], [-3.823, -7.272, 16.538], [-3.4, 2.851, 16.667], [-5.385, 3.06, 19.195], [-8.144, 4.905, 19.818], [-8.43, 1.753, 19.696], [-8.538, -1.824, 20.032], [-8.54, -5.342, 19.829], [-2.979, 1.025, 19.911], [-3.214, -2.23, 19.95], [-3.267, -5.599, 20.066], [-11.28, -3.405, 20.096], [-5.939, -0.284, 18.983], [-6.05, -3.671, 19.256], [-5.901, -7.342, 19.345]]}}, {"contact_face": "(0001)", "contact_strains_percent": [-5.0, -6.9], "area_angstrom2": 113.7, "formula": "As71Ga70Lu71", "electron_barrier_eV": 0.45, "hole_barrier_eV": 0.78, "interface_energy_J_per_m2": -2.7, "depth_of_the_deepest_atom_whose_bonding_differs_from_the_bulks_angstrom": 4.1, "k_mesh": [6, 2, 1], "largest_force_eV_per_angstrom": 0.07, "relaxation_settled": true, "thickest_mixed_layer_angstrom": 7.9, "contact_atoms": 71, "contact_atoms_over_3.6_angstrom_from_the_semiconductors": 17, "structure_from_the_learned_potential": {"lattice_angstrom": [[0.0, 5.671, 0.0], [-20.049, 0.0, 0.0], [7.067, 1.997, 44.115]], "species": ["Ga", "As", "Ga", "Lu", "Lu", "Lu", "Lu", "Lu", "Lu", "Lu", "Lu", "Lu", "Lu", "Ga", "As", "As", "As", "Lu", "As", "Lu", "Lu", "Lu", "Lu", "Ga", "As", "Lu", "Lu", "Ga", "Lu", "As", "As", "As", "Ga", "Ga", "Ga", "As", "Lu", "Ga", "Lu", "Ga", "Lu", "Lu", "Lu", "As", "As", "Ga", "As", "Ga", "As", "As", "As", "Ga", "Ga", "Ga", "Ga", "Ga", "Ga", "Ga", "Ga", "As", "As", "As", "As", "As", "Ga", "As", "Ga", "As", "Ga", "As", "Ga", "As", "Ga", "As", "Ga", "As", "Ga", "As", "Ga", "As", "Ga", "As", "Ga", "As", "Ga", "As", "Ga", "As", "Ga", "As", "Ga", "As", "Ga", "As", "Ga", "As", "Ga", "As", "Ga", "As", "Ga", "As", "Ga", "As", "Ga", "As", "Ga", "As", "Ga", "As", "Ga", "As", "Ga", "As", "Ga", "As", "Ga", "As", "Ga", "As", "Ga", "As", "Ga", "As", "Ga", "As", "Ga", "As", "Ga", "As", "Ga", "As", "Ga", "As", "As", "As", "As", "As", "As", "Ga", "Ga", "Ga", "Ga", "Ga", "Ga", "Ga", "Ga", "As", "Lu", "As", "As", "Lu", "As", "Ga", "Ga", "As", "As", "As", "As", "Lu", "Lu", "Lu", "Lu", "Lu", "Lu", "Lu", "Lu", "Lu", "Lu", "Ga", "Ga", "Ga", "Ga", "As", "Ga", "As", "Lu", "Lu", "Lu", "Lu", "Lu", "Lu", "Lu", "Lu", "Lu", "Lu", "Lu", "Lu", "Lu", "Lu", "Lu", "Lu", "Lu", "Lu", "Lu", "Lu", "Lu", "Lu", "Lu", "Lu", "Lu", "Lu", "Lu", "Lu", "Lu", "Lu", "Lu", "Lu", "Lu", "Lu", "Lu", "Lu"], "cartesian_positions_angstrom": [[-4.418, 4.737, -19.497], [-14.734, 2.238, -19.137], [-2.42, 0.651, -19.428], [-19.786, 1.125, -18.951], [-17.822, 3.878, -18.785], [-8.734, 1.93, -18.801], [-10.616, 4.736, -18.689], [-14.133, 4.908, -18.48], [-6.994, 4.849, -18.174], [-4.891, 1.958, -18.85], [-16.831, 0.999, -17.754], [-12.076, 2.034, -18.027], [-1.744, 3.76, -17.885], [-4.033, 5.364, -16.955], [-6.686, 2.37, -16.916], [-9.376, 5.887, -16.492], [-19.181, 5.416, -16.518], [-19.13, 2.635, -16.017], [-15.253, 5.412, -15.889], [-12.307, 5.41, -15.574], [-9.211, 3.162, -15.669], [-15.012, 2.595, -15.292], [-6.868, 6.142, -14.881], [-12.12, 2.613, -15.157], [-1.549, 2.752, -15.03], [-1.605, 5.643, -14.909], [-4.297, 3.064, -15.043], [-9.974, 0.855, -14.02], [-17.653, 5.4, -14.058], [-4.248, 5.94, -14.001], [-6.89, 3.355, -13.952], [-17.545, 2.583, -13.875], [-14.853, 0.211, -13.331], [-13.524, 3.859, -13.247], [-10.646, 4.125, -13.35], [-0.21, 5.183, -12.443], [0.097, 2.406, -12.344], [-8.352, 4.936, -12.569], [-12.266, 1.221, -12.288], [-2.852, 3.854, -12.131], [-8.351, 2.099, -11.975], [-15.857, 2.692, -11.725], [-5.602, 4.622, -11.784], [-11.99, 3.848, -11.377], [-5.976, 1.574, -10.321], [-16.22, 5.336, -10.394], [-18.007, 1.622, -10.182], [-3.58, 5.76, -10.244], [-1.88, 1.841, -10.157], [-10.093, 1.312, -9.999], [-14.156, 1.229, -10.035], [-20.041, 5.879, -10.012], [-8.038, 5.511, -10.023], [-12.102, 5.584, -9.644], [-5.916, 2.765, -8.091], [-14.157, 2.759, -8.04], [-18.023, 2.84, -8.018], [-10.0, 2.788, -8.015], [-2.012, 2.946, -7.984], [-3.998, 4.38, -8.101], [-16.078, 4.288, -8.081], [-20.022, 4.32, -8.08], [-7.961, 4.171, -8.013], [-12.072, 4.088, -7.833], [-12.029, 0.0, -6.015], [-14.034, 1.418, -6.015], [-8.019, 0.0, -6.015], [-10.024, 1.418, -6.015], [-4.01, 0.0, -6.015], [-6.015, 1.418, -6.015], [0.0, 0.0, -6.015], [-2.005, 1.418, -6.015], [-16.039, 0.0, -6.015], [-18.044, 1.418, -6.015], [-10.024, 2.835, -4.01], [-12.029, 4.253, -4.01], [-6.015, 2.835, -4.01], [-8.019, 4.253, -4.01], [-2.005, 2.835, -4.01], [-4.01, 4.253, -4.01], [-18.044, 2.835, -4.01], [0.0, 4.253, -4.01], [-14.034, 2.835, -4.01], [-16.039, 4.253, -4.01], [-8.019, 0.0, -2.005], [-10.024, 1.418, -2.005], [-4.01, 0.0, -2.005], [-6.015, 1.418, -2.005], [0.0, 0.0, -2.005], [-2.005, 1.418, -2.005], [-16.039, 0.0, -2.005], [-18.044, 1.418, -2.005], [-12.029, 0.0, -2.005], [-14.034, 1.418, -2.005], [-6.015, 2.835, 0.0], [-8.019, 4.253, 0.0], [-2.005, 2.835, 0.0], [-4.01, 4.253, 0.0], [-18.044, 2.835, 0.0], [0.0, 4.253, 0.0], [-14.034, 2.835, 0.0], [-16.039, 4.253, 0.0], [-10.024, 2.835, 0.0], [-12.029, 4.253, 0.0], [-4.01, 0.0, 2.005], [-6.015, 1.418, 2.005], [0.0, 0.0, 2.005], [-2.005, 1.418, 2.005], [-16.039, 0.0, 2.005], [-18.044, 1.418, 2.005], [-12.029, 0.0, 2.005], [-14.034, 1.418, 2.005], [-8.019, 0.0, 2.005], [-10.024, 1.418, 2.005], [-2.005, 2.835, 4.01], [-4.01, 4.253, 4.01], [-18.044, 2.835, 4.01], [0.0, 4.253, 4.01], [-14.034, 2.835, 4.01], [-16.039, 4.253, 4.01], [-10.024, 2.835, 4.01], [-12.029, 4.253, 4.01], [-6.015, 2.835, 4.01], [-8.019, 4.253, 4.01], [0.0, 0.0, 6.015], [-2.005, 1.418, 6.015], [-16.039, 0.0, 6.015], [-18.044, 1.418, 6.015], [-12.029, 0.0, 6.015], [-14.034, 1.418, 6.015], [-8.019, 0.0, 6.015], [-10.024, 1.418, 6.015], [-4.01, 0.0, 6.015], [-6.015, 1.418, 6.015], [-0.024, 4.326, 7.976], [-7.965, 4.221, 7.991], [-12.076, 4.24, 7.99], [-3.962, 4.347, 8.111], [-16.08, 4.369, 8.134], [-5.82, 2.761, 7.934], [-14.214, 2.78, 7.939], [-18.058, 2.888, 8.068], [-10.02, 2.855, 8.025], [-2.008, 2.822, 8.122], [-8.185, 5.783, 9.849], [-11.815, 5.81, 9.842], [-0.076, 5.63, 10.011], [-9.989, 1.692, 10.182], [-5.7, 4.325, 10.327], [-5.981, 1.458, 10.171], [-14.022, 1.545, 10.158], [-14.332, 4.407, 10.338], [-18.31, 1.882, 10.374], [-1.454, 2.157, 10.47], [-19.75, 3.78, 11.662], [-3.813, 4.087, 12.09], [-12.02, 4.538, 11.992], [-7.93, 4.429, 12.035], [-16.193, 4.385, 12.223], [-16.051, 1.537, 12.333], [-3.995, 1.296, 12.474], [-12.055, 1.709, 12.396], [-7.838, 1.593, 12.46], [-19.843, 1.102, 12.613], [-1.742, 4.069, 13.798], [-9.953, 4.465, 13.853], [-5.947, 4.267, 14.033], [-14.041, 4.436, 13.95], [-18.071, 4.146, 14.135], [-1.759, 1.333, 14.638], [-9.828, 1.612, 14.605], [-14.07, 1.576, 14.613], [-6.033, 1.462, 14.756], [-17.858, 1.347, 14.658], [-11.964, 2.874, 15.093], [-3.808, 5.658, 15.188], [-3.73, 2.792, 16.554], [-11.98, 5.882, 16.485], [-0.29, 2.75, 16.699], [-8.533, 5.788, 16.745], [-15.559, 5.779, 16.624], [-7.064, 2.866, 17.073], [-16.955, 2.864, 16.935], [-18.831, 5.638, 16.944], [-2.009, 5.62, 17.281], [-10.29, 3.023, 17.272], [-13.697, 3.031, 17.246], [-5.404, 5.694, 17.401], [-11.947, 3.552, 19.956], [-10.38, 0.736, 19.703], [-15.43, 3.67, 19.773], [-13.702, 0.651, 19.571], [-18.795, 3.636, 19.61], [-17.019, 0.769, 19.622], [-2.014, 3.591, 19.772], [-0.31, 0.848, 19.834], [-5.296, 3.61, 19.87], [-3.711, 0.817, 20.032], [-8.634, 3.642, 19.999], [-7.085, 0.808, 19.948], [-12.12, 5.468, 22.518], [-10.322, 2.71, 22.944], [-15.444, 5.349, 22.861], [-13.762, 2.524, 22.274], [-18.762, 5.491, 22.447], [-17.088, 2.633, 22.237], [-1.982, 5.653, 22.62], [-0.256, 2.692, 22.674], [-5.415, 5.553, 22.906], [-3.646, 2.849, 22.732], [-8.744, 5.598, 22.665], [-6.937, 2.72, 22.656]]}, "structure_relaxed_in_r2scan": {"lattice_angstrom": [[0.0, 5.671, 0.0], [-20.049, 0.0, 0.0], [7.073, 2.128, 44.241]], "species": ["Ga", "As", "Ga", "Lu", "Lu", "Lu", "Lu", "Lu", "Lu", "Lu", "Lu", "Lu", "Lu", "Ga", "As", "As", "As", "Lu", "As", "Lu", "Lu", "Lu", "Lu", "Ga", "As", "Lu", "Lu", "Ga", "Lu", "As", "As", "As", "Ga", "Ga", "Ga", "As", "Lu", "Ga", "Lu", "Ga", "Lu", "Lu", "Lu", "As", "As", "Ga", "As", "Ga", "As", "As", "As", "Ga", "Ga", "Ga", "Ga", "Ga", "Ga", "Ga", "Ga", "As", "As", "As", "As", "As", "Ga", "As", "Ga", "As", "Ga", "As", "Ga", "As", "Ga", "As", "Ga", "As", "Ga", "As", "Ga", "As", "Ga", "As", "Ga", "As", "Ga", "As", "Ga", "As", "Ga", "As", "Ga", "As", "Ga", "As", "Ga", "As", "Ga", "As", "Ga", "As", "Ga", "As", "Ga", "As", "Ga", "As", "Ga", "As", "Ga", "As", "Ga", "As", "Ga", "As", "Ga", "As", "Ga", "As", "Ga", "As", "Ga", "As", "Ga", "As", "Ga", "As", "Ga", "As", "Ga", "As", "Ga", "As", "Ga", "As", "As", "As", "As", "As", "As", "Ga", "Ga", "Ga", "Ga", "Ga", "Ga", "Ga", "Ga", "As", "Lu", "As", "As", "Lu", "As", "Ga", "Ga", "As", "As", "As", "As", "Lu", "Lu", "Lu", "Lu", "Lu", "Lu", "Lu", "Lu", "Lu", "Lu", "Ga", "Ga", "Ga", "Ga", "As", "Ga", "As", "Lu", "Lu", "Lu", "Lu", "Lu", "Lu", "Lu", "Lu", "Lu", "Lu", "Lu", "Lu", "Lu", "Lu", "Lu", "Lu", "Lu", "Lu", "Lu", "Lu", "Lu", "Lu", "Lu", "Lu", "Lu", "Lu", "Lu", "Lu", "Lu", "Lu", "Lu", "Lu", "Lu", "Lu", "Lu", "Lu"], "cartesian_positions_angstrom": [[-4.375, 4.639, -19.562], [-14.519, 2.194, -19.247], [-2.417, 0.634, -19.321], [-19.715, 1.133, -18.971], [-17.82, 3.964, -18.805], [-8.642, 1.937, -18.847], [-10.566, 4.693, -18.64], [-14.052, 4.881, -18.511], [-6.974, 4.779, -18.204], [-4.95, 1.865, -18.928], [-16.712, 1.127, -17.89], [-11.946, 1.957, -17.99], [-1.696, 3.666, -17.946], [-4.125, 5.16, -17.072], [-6.621, 2.356, -16.888], [-9.366, 5.968, -16.472], [-19.154, 5.467, -16.475], [-19.103, 2.656, -16.05], [-15.312, 5.377, -15.967], [-12.349, 5.361, -15.571], [-9.16, 3.21, -15.675], [-15.062, 2.569, -15.203], [-6.735, 6.14, -14.91], [-12.108, 2.573, -15.132], [-1.545, 2.768, -15.042], [-1.636, 5.646, -15.01], [-4.285, 3.186, -14.962], [-10.076, 0.946, -14.046], [-17.651, 5.4, -14.022], [-4.181, 6.022, -13.844], [-6.859, 3.353, -13.939], [-17.616, 2.586, -13.832], [-14.791, 0.196, -13.488], [-13.558, 3.798, -13.239], [-10.627, 4.159, -13.384], [-0.244, 5.197, -12.445], [-0.092, 2.422, -12.38], [-8.348, 5.013, -12.65], [-12.348, 1.236, -12.306], [-2.884, 4.226, -12.247], [-8.388, 2.148, -12.01], [-15.852, 2.66, -11.712], [-5.661, 4.647, -11.768], [-11.972, 3.866, -11.395], [-6.038, 1.566, -10.293], [-16.238, 5.327, -10.366], [-18.03, 1.59, -10.186], [-3.632, 5.798, -10.187], [-1.884, 1.807, -10.119], [-10.112, 1.318, -10.023], [-14.164, 1.232, -10.005], [-20.07, 5.882, -9.967], [-8.074, 5.49, -10.039], [-12.109, 5.579, -9.666], [-5.943, 2.763, -8.092], [-14.167, 2.772, -8.045], [-18.028, 2.819, -8.039], [-10.0, 2.782, -8.034], [-2.003, 2.943, -7.982], [-4.012, 4.362, -8.085], [-16.089, 4.287, -8.039], [-20.014, 4.309, -8.056], [-7.978, 4.179, -7.996], [-12.074, 4.09, -7.842], [-12.029, 0.0, -6.015], [-14.034, 1.418, -6.015], [-8.019, 0.0, -6.015], [-10.024, 1.418, -6.015], [-4.01, 0.0, -6.015], [-6.015, 1.418, -6.015], [0.0, 0.0, -6.015], [-2.005, 1.418, -6.015], [-16.039, 0.0, -6.015], [-18.044, 1.418, -6.015], [-10.024, 2.835, -4.01], [-12.029, 4.253, -4.01], [-6.015, 2.835, -4.01], [-8.019, 4.253, -4.01], [-2.005, 2.835, -4.01], [-4.01, 4.253, -4.01], [-18.044, 2.835, -4.01], [0.0, 4.253, -4.01], [-14.034, 2.835, -4.01], [-16.039, 4.253, -4.01], [-8.019, 0.0, -2.005], [-10.024, 1.418, -2.005], [-4.01, 0.0, -2.005], [-6.015, 1.418, -2.005], [0.0, 0.0, -2.005], [-2.005, 1.418, -2.005], [-16.039, 0.0, -2.005], [-18.044, 1.418, -2.005], [-12.029, 0.0, -2.005], [-14.034, 1.418, -2.005], [-6.015, 2.835, 0.0], [-8.019, 4.253, 0.0], [-2.005, 2.835, 0.0], [-4.01, 4.253, 0.0], [-18.044, 2.835, 0.0], [0.0, 4.253, 0.0], [-14.034, 2.835, 0.0], [-16.039, 4.253, 0.0], [-10.024, 2.835, 0.0], [-12.029, 4.253, 0.0], [-4.01, 0.0, 2.005], [-6.015, 1.418, 2.005], [0.0, 0.0, 2.005], [-2.005, 1.418, 2.005], [-16.039, 0.0, 2.005], [-18.044, 1.418, 2.005], [-12.029, 0.0, 2.005], [-14.034, 1.418, 2.005], [-8.019, 0.0, 2.005], [-10.024, 1.418, 2.005], [-2.005, 2.835, 4.01], [-4.01, 4.253, 4.01], [-18.044, 2.835, 4.01], [0.0, 4.253, 4.01], [-14.034, 2.835, 4.01], [-16.039, 4.253, 4.01], [-10.024, 2.835, 4.01], [-12.029, 4.253, 4.01], [-6.015, 2.835, 4.01], [-8.019, 4.253, 4.01], [0.0, 0.0, 6.015], [-2.005, 1.418, 6.015], [-16.039, 0.0, 6.015], [-18.044, 1.418, 6.015], [-12.029, 0.0, 6.015], [-14.034, 1.418, 6.015], [-8.019, 0.0, 6.015], [-10.024, 1.418, 6.015], [-4.01, 0.0, 6.015], [-6.015, 1.418, 6.015], [-0.025, 4.324, 7.949], [-7.943, 4.227, 7.988], [-12.084, 4.239, 7.989], [-3.957, 4.354, 8.089], [-16.078, 4.364, 8.129], [-5.809, 2.748, 7.942], [-14.22, 2.767, 7.944], [-18.075, 2.896, 8.062], [-10.012, 2.871, 8.019], [-2.014, 2.818, 8.14], [-8.182, 5.791, 9.846], [-11.795, 5.814, 9.841], [-0.024, 5.612, 10.017], [-9.982, 1.703, 10.175], [-5.682, 4.369, 10.311], [-5.925, 1.496, 10.2], [-14.038, 1.563, 10.179], [-14.294, 4.416, 10.345], [-18.308, 1.935, 10.388], [-1.385, 2.118, 10.436], [-19.7, 3.775, 11.596], [-3.799, 4.111, 12.089], [-11.988, 4.564, 12.028], [-7.936, 4.438, 12.012], [-16.175, 4.361, 12.232], [-16.051, 1.524, 12.339], [-3.936, 1.292, 12.5], [-12.027, 1.729, 12.387], [-7.851, 1.62, 12.414], [-19.876, 1.089, 12.638], [-1.71, 4.042, 13.811], [-9.924, 4.473, 13.914], [-5.931, 4.322, 14.005], [-14.036, 4.398, 13.986], [-18.097, 4.09, 14.128], [-1.777, 1.332, 14.677], [-9.781, 1.611, 14.647], [-14.05, 1.535, 14.607], [-6.042, 1.469, 14.733], [-17.855, 1.304, 14.632], [-11.956, 2.861, 15.102], [-3.75, 5.495, 15.253], [-3.746, 2.775, 16.529], [-11.99, 5.877, 16.503], [-0.244, 2.73, 16.664], [-8.585, 5.775, 16.832], [-15.543, 5.738, 16.646], [-7.151, 2.863, 16.954], [-16.973, 2.836, 17.031], [-18.807, 5.612, 16.946], [-1.999, 5.6, 17.366], [-10.339, 3.032, 17.32], [-13.701, 3.002, 17.304], [-5.444, 5.722, 17.398], [-11.969, 3.582, 20.041], [-10.399, 0.776, 19.742], [-15.414, 3.739, 19.871], [-13.685, 0.702, 19.668], [-18.831, 3.677, 19.681], [-17.017, 0.788, 19.641], [-2.046, 3.548, 19.858], [-0.304, 0.855, 19.89], [-5.343, 3.625, 19.874], [-3.789, 0.805, 20.128], [-8.66, 3.669, 20.033], [-7.111, 0.824, 19.983], [-12.079, 5.482, 22.566], [-10.328, 2.675, 22.984], [-15.424, 5.32, 22.976], [-13.773, 2.504, 22.418], [-18.759, 5.517, 22.528], [-17.078, 2.65, 22.297], [-1.985, 5.636, 22.6], [-0.256, 2.689, 22.734], [-5.407, 5.525, 23.085], [-3.66, 2.846, 22.822], [-8.763, 5.535, 22.745], [-6.967, 2.682, 22.675]]}}, {"contact_face": "(10-10)", "contact_strains_percent": [2.9, -4.3], "area_angstrom2": 113.7, "formula": "As74Ga69Lu54", "electron_barrier_eV": 0.55, "hole_barrier_eV": 0.68, "interface_energy_J_per_m2": -2.76, "rough_electron_barriers_at_the_semiconductors_upper_and_lower_faces_from_the_field_in_its_middle_eV": [0.72, 0.38], "depth_of_the_deepest_atom_whose_bonding_differs_from_the_bulks_angstrom": 4.0, "k_mesh": [4, 2, 1], "largest_force_eV_per_angstrom": 0.085, "relaxation_settled": true, "thickest_mixed_layer_angstrom": 6.7, "contact_atoms": 54, "contact_atoms_over_3.6_angstrom_from_the_semiconductors": 2, "structure_from_the_learned_potential": {"lattice_angstrom": [[4.01, 5.671, 0.0], [-12.029, 11.341, 0.0], [-2.701, 3.78, 40.812]], "species": ["Lu", "Lu", "Lu", "Lu", "Lu", "Lu", "As", "Ga", "As", "Ga", "Lu", "As", "Lu", "Lu", "As", "Ga", "As", "Lu", "Ga", "Lu", "Lu", "Lu", "As", "As", "Ga", "Lu", "Ga", "Lu", "Ga", "Lu", "As", "As", "Lu", "As", "Ga", "Lu", "Ga", "As", "Ga", "As", "As", "As", "As", "Ga", "Ga", "As", "As", "Ga", "Ga", "Ga", "Ga", "Ga", "Ga", "Ga", "Ga", "As", "As", "As", "As", "As", "Ga", "As", "Ga", "As", "Ga", "As", "Ga", "As", "Ga", "As", "Ga", "As", "Ga", "As", "Ga", "As", "Ga", "As", "Ga", "As", "Ga", "As", "Ga", "As", "Ga", "As", "Ga", "As", "Ga", "As", "Ga", "As", "Ga", "As", "Ga", "As", "Ga", "As", "Ga", "As", "Ga", "As", "Ga", "As", "Ga", "As", "Ga", "As", "Ga", "As", "Ga", "As", "Ga", "As", "Ga", "As", "Ga", "As", "Ga", "As", "Ga", "As", "Ga", "As", "Ga", "As", "Ga", "As", "Ga", "As", "As", "As", "As", "As", "As", "Ga", "Ga", "Ga", "Ga", "Ga", "Ga", "Ga", "Ga", "As", "As", "Lu", "Lu", "As", "As", "Ga", "Lu", "Lu", "Ga", "Lu", "Lu", "Lu", "Lu", "As", "Lu", "Ga", "Lu", "As", "As", "Ga", "As", "Lu", "As", "Lu", "Lu", "Lu", "Lu", "Lu", "Lu", "As", "Ga", "Lu", "As", "Ga", "As", "Lu", "Lu", "Lu", "Lu", "Lu", "Lu", "Lu", "Lu", "Lu", "Lu", "Lu", "Lu", "Lu", "Lu", "Lu", "Lu", "Lu", "Lu"], "cartesian_positions_angstrom": [[1.279, 2.055, -18.991], [-5.872, 10.485, -18.89], [-1.524, 7.773, -18.835], [3.166, 5.003, -18.73], [-3.994, 13.44, -18.13], [-3.412, 4.698, -17.918], [-5.704, 6.241, -17.617], [-1.098, 2.818, -17.559], [-6.462, 15.529, -17.442], [-8.638, 13.752, -17.048], [0.935, 6.715, -16.678], [1.106, 3.848, -16.66], [-4.326, 8.411, -16.52], [-7.997, 10.89, -16.517], [-5.139, 11.292, -16.236], [-1.886, 6.432, -16.196], [-1.05, 8.793, -15.915], [-11.271, 12.261, -15.793], [-7.132, 8.439, -15.292], [-5.999, 13.83, -15.227], [-2.538, 11.181, -15.008], [-1.46, 4.013, -14.829], [-8.681, 12.912, -14.652], [2.39, 6.966, -14.284], [-3.216, 6.537, -13.982], [2.398, 4.21, -14.096], [-5.212, 7.986, -13.764], [-6.286, 10.76, -13.623], [-10.299, 10.632, -13.586], [-0.312, 7.182, -13.539], [-4.07, 4.368, -12.422], [0.044, 4.449, -12.385], [-3.599, 13.202, -12.3], [-3.909, 10.348, -12.309], [-2.421, 8.448, -12.22], [0.318, 1.488, -12.278], [-6.38, 13.928, -12.218], [-8.409, 10.147, -12.004], [-2.059, 3.124, -11.895], [-8.198, 15.554, -11.781], [-5.966, 7.173, -10.114], [-2.04, 7.138, -10.116], [-10.029, 12.891, -10.068], [-4.044, 5.646, -10.144], [0.002, 5.72, -10.153], [2.083, 7.117, -10.073], [-6.006, 12.722, -10.022], [-3.928, 11.331, -9.931], [-8.109, 11.387, -9.944], [-7.851, 16.921, -9.788], [-6.018, 8.468, -8.033], [-1.984, 8.484, -8.026], [-10.094, 14.165, -8.014], [-5.981, 14.158, -8.015], [-2.002, 2.867, -8.014], [-4.01, 4.258, -8.091], [-0.009, 4.313, -8.101], [-4.002, 9.872, -8.015], [-8.009, 9.914, -8.004], [-8.04, 15.504, -7.902], [-8.019, 11.341, -6.015], [-6.015, 12.759, -6.015], [-4.01, 5.671, -6.015], [-2.005, 7.088, -6.015], [-4.01, 11.341, -6.015], [-6.015, 7.088, -6.015], [0.0, 0.0, -6.015], [-10.024, 12.759, -6.015], [0.0, 5.671, -6.015], [2.005, 7.088, -6.015], [-6.015, 14.176, -4.01], [-8.019, 9.924, -4.01], [-2.005, 8.506, -4.01], [-4.01, 4.253, -4.01], [-6.015, 8.506, -4.01], [-4.01, 9.924, -4.01], [2.005, 2.835, -4.01], [-8.019, 15.594, -4.01], [-2.005, 2.835, -4.01], [0.0, 4.253, -4.01], [-8.019, 11.341, -2.005], [-6.015, 12.759, -2.005], [-4.01, 5.671, -2.005], [-2.005, 7.088, -2.005], [-4.01, 11.341, -2.005], [-6.015, 7.088, -2.005], [4.01, 5.671, -2.005], [-10.024, 12.759, -2.005], [0.0, 5.671, -2.005], [2.005, 7.088, -2.005], [-6.015, 14.176, 0.0], [-8.019, 9.924, 0.0], [-2.005, 8.506, 0.0], [-4.01, 4.253, 0.0], [-6.015, 8.506, 0.0], [-4.01, 9.924, 0.0], [2.005, 2.835, 0.0], [-8.019, 15.594, 0.0], [-2.005, 2.835, 0.0], [0.0, 4.253, 0.0], [-8.019, 11.341, 2.005], [-6.015, 12.759, 2.005], [-4.01, 5.671, 2.005], [-2.005, 7.088, 2.005], [-4.01, 11.341, 2.005], [-6.015, 7.088, 2.005], [0.0, 0.0, 2.005], [-10.024, 12.759, 2.005], [0.0, 5.671, 2.005], [2.005, 7.088, 2.005], [-6.015, 14.176, 4.01], [-8.019, 9.924, 4.01], [-2.005, 8.506, 4.01], [-4.01, 4.253, 4.01], [-6.015, 8.506, 4.01], [-4.01, 9.924, 4.01], [2.005, 2.835, 4.01], [-8.019, 15.594, 4.01], [-2.005, 2.835, 4.01], [0.0, 4.253, 4.01], [-8.019, 11.341, 6.015], [-6.015, 12.759, 6.015], [-4.01, 5.671, 6.015], [-2.005, 7.088, 6.015], [-4.01, 11.341, 6.015], [-6.015, 7.088, 6.015], [0.0, 0.0, 6.015], [-10.024, 12.759, 6.015], [0.0, 5.671, 6.015], [2.005, 7.088, 6.015], [-0.071, 4.144, 7.861], [-7.962, 9.948, 8.006], [-8.081, 15.61, 8.029], [-3.902, 4.509, 8.141], [-4.19, 10.246, 8.136], [-10.137, 14.126, 8.02], [-2.132, 2.79, 7.999], [-5.949, 14.143, 8.124], [-5.915, 8.534, 8.021], [-2.167, 6.733, 8.628], [-2.325, 9.211, 9.293], [-0.271, 5.178, 9.988], [3.818, 5.695, 10.195], [-7.539, 11.209, 10.181], [1.562, 7.239, 10.144], [-7.988, 14.027, 10.375], [-4.299, 11.807, 10.426], [-5.794, 7.488, 10.236], [1.289, 2.159, 10.395], [-9.298, 8.978, 10.635], [-4.302, 5.302, 10.704], [-1.185, 7.332, 11.37], [-2.598, 9.777, 11.915], [-6.83, 9.298, 12.046], [-9.803, 11.494, 12.164], [1.906, 4.973, 12.258], [-1.256, 3.032, 12.25], [-2.676, 5.387, 12.98], [-5.612, 13.341, 13.093], [-4.723, 10.631, 13.152], [-4.081, 7.71, 13.282], [-8.424, 13.929, 13.232], [0.428, 7.25, 13.48], [-2.683, 12.118, 13.423], [-0.007, 0.734, 13.624], [-0.857, 9.695, 14.244], [-8.702, 9.894, 14.381], [1.275, 2.788, 14.907], [-7.571, 12.125, 15.236], [2.029, 6.628, 15.448], [-7.455, 15.634, 15.483], [-1.403, 6.201, 15.452], [-6.345, 8.477, 15.619], [-3.086, 8.494, 15.725], [-5.239, 13.658, 15.979], [-4.136, 11.1, 15.927], [-1.021, 3.563, 16.287], [0.459, 8.688, 16.772], [-9.019, 13.725, 17.034], [-1.82, 9.911, 17.973], [-3.902, 7.105, 17.948], [-8.547, 10.092, 17.863], [-0.952, 1.589, 18.338], [-6.551, 12.851, 18.248], [1.097, 4.412, 18.046], [-2.337, 4.434, 18.959], [-0.335, 7.252, 19.129], [-5.253, 9.869, 19.074], [-9.883, 12.62, 19.443], [-7.27, 7.141, 18.828], [-7.836, 15.642, 19.077], [-4.931, 5.852, 20.824], [-2.875, 8.64, 21.097], [-7.355, 11.38, 21.033], [0.112, 3.136, 21.025], [-5.404, 14.416, 20.932], [2.054, 5.904, 21.201]]}, "structure_relaxed_in_r2scan": {"lattice_angstrom": [[4.01, 5.671, 0.0], [-12.029, 11.341, 0.0], [-2.754, 3.677, 40.922]], "species": ["Lu", "Lu", "Lu", "Lu", "Lu", "Lu", "As", "Ga", "As", "Ga", "Lu", "As", "Lu", "Lu", "As", "Ga", "As", "Lu", "Ga", "Lu", "Lu", "Lu", "As", "As", "Ga", "Lu", "Ga", "Lu", "Ga", "Lu", "As", "As", "Lu", "As", "Ga", "Lu", "Ga", "As", "Ga", "As", "As", "As", "As", "Ga", "Ga", "As", "As", "Ga", "Ga", "Ga", "Ga", "Ga", "Ga", "Ga", "Ga", "As", "As", "As", "As", "As", "Ga", "As", "Ga", "As", "Ga", "As", "Ga", "As", "Ga", "As", "Ga", "As", "Ga", "As", "Ga", "As", "Ga", "As", "Ga", "As", "Ga", "As", "Ga", "As", "Ga", "As", "Ga", "As", "Ga", "As", "Ga", "As", "Ga", "As", "Ga", "As", "Ga", "As", "Ga", "As", "Ga", "As", "Ga", "As", "Ga", "As", "Ga", "As", "Ga", "As", "Ga", "As", "Ga", "As", "Ga", "As", "Ga", "As", "Ga", "As", "Ga", "As", "Ga", "As", "Ga", "As", "Ga", "As", "Ga", "As", "As", "As", "As", "As", "As", "Ga", "Ga", "Ga", "Ga", "Ga", "Ga", "Ga", "Ga", "As", "As", "Lu", "Lu", "As", "As", "Ga", "Lu", "Lu", "Ga", "Lu", "Lu", "Lu", "Lu", "As", "Lu", "Ga", "Lu", "As", "As", "Ga", "As", "Lu", "As", "Lu", "Lu", "Lu", "Lu", "Lu", "Lu", "As", "Ga", "Lu", "As", "Ga", "As", "Lu", "Lu", "Lu", "Lu", "Lu", "Lu", "Lu", "Lu", "Lu", "Lu", "Lu", "Lu", "Lu", "Lu", "Lu", "Lu", "Lu", "Lu"], "cartesian_positions_angstrom": [[1.264, 2.152, -19.012], [-5.84, 10.523, -18.899], [-1.511, 7.733, -18.836], [3.202, 5.017, -18.662], [-4.018, 13.495, -18.303], [-3.424, 4.726, -18.057], [-5.72, 6.299, -17.659], [-1.141, 2.886, -17.583], [-6.335, 15.372, -17.504], [-8.554, 13.673, -17.182], [0.946, 6.716, -16.628], [1.066, 3.834, -16.627], [-4.25, 8.367, -16.516], [-7.995, 10.845, -16.514], [-5.083, 11.253, -16.251], [-1.923, 6.418, -16.178], [-1.05, 8.777, -15.981], [-11.21, 12.351, -15.759], [-7.122, 8.396, -15.289], [-5.957, 13.808, -15.236], [-2.478, 11.144, -15.026], [-1.335, 4.01, -14.853], [-8.566, 12.926, -14.759], [2.408, 6.964, -14.279], [-3.235, 6.475, -13.925], [2.405, 4.164, -14.1], [-5.247, 7.908, -13.832], [-6.242, 10.755, -13.646], [-10.313, 10.683, -13.615], [-0.334, 7.207, -13.562], [-4.106, 4.416, -12.383], [0.04, 4.448, -12.384], [-3.556, 13.22, -12.294], [-3.882, 10.403, -12.314], [-2.475, 8.427, -12.216], [0.313, 1.483, -12.266], [-6.355, 13.954, -12.234], [-8.405, 10.178, -12.039], [-2.102, 3.151, -11.92], [-8.2, 15.545, -11.774], [-5.996, 7.177, -10.052], [-2.068, 7.133, -10.088], [-10.042, 12.861, -10.044], [-4.074, 5.65, -10.109], [-0.022, 5.724, -10.16], [2.062, 7.138, -10.089], [-6.009, 12.735, -10.017], [-3.937, 11.33, -9.931], [-8.112, 11.376, -9.961], [-7.889, 16.917, -9.785], [-6.032, 8.481, -8.017], [-2.003, 8.48, -8.025], [-10.107, 14.16, -8.018], [-5.988, 14.156, -8.023], [-2.01, 2.869, -8.023], [-4.027, 4.252, -8.066], [-0.014, 4.319, -8.092], [-4.015, 9.878, -7.998], [-8.019, 9.924, -7.998], [-8.053, 15.501, -7.893], [-8.019, 11.341, -6.015], [-6.015, 12.759, -6.015], [-4.01, 5.671, -6.015], [-2.005, 7.088, -6.015], [-4.01, 11.341, -6.015], [-6.015, 7.088, -6.015], [0.0, 0.0, -6.015], [-10.024, 12.759, -6.015], [0.0, 5.671, -6.015], [2.005, 7.088, -6.015], [-6.015, 14.176, -4.01], [-8.019, 9.924, -4.01], [-2.005, 8.506, -4.01], [-4.01, 4.253, -4.01], [-6.015, 8.506, -4.01], [-4.01, 9.924, -4.01], [2.005, 2.835, -4.01], [-8.019, 15.594, -4.01], [-2.005, 2.835, -4.01], [0.0, 4.253, -4.01], [-8.019, 11.341, -2.005], [-6.015, 12.759, -2.005], [-4.01, 5.671, -2.005], [-2.005, 7.088, -2.005], [-4.01, 11.341, -2.005], [-6.015, 7.088, -2.005], [4.01, 5.671, -2.005], [-10.024, 12.759, -2.005], [0.0, 5.671, -2.005], [2.005, 7.088, -2.005], [-6.015, 14.176, 0.0], [-8.019, 9.924, 0.0], [-2.005, 8.506, 0.0], [-4.01, 4.253, 0.0], [-6.015, 8.506, 0.0], [-4.01, 9.924, 0.0], [2.005, 2.835, 0.0], [-8.019, 15.594, 0.0], [-2.005, 2.835, 0.0], [0.0, 4.253, 0.0], [-8.019, 11.341, 2.005], [-6.015, 12.759, 2.005], [-4.01, 5.671, 2.005], [-2.005, 7.088, 2.005], [-4.01, 11.341, 2.005], [-6.015, 7.088, 2.005], [0.0, 0.0, 2.005], [-10.024, 12.759, 2.005], [0.0, 5.671, 2.005], [2.005, 7.088, 2.005], [-6.015, 14.176, 4.01], [-8.019, 9.924, 4.01], [-2.005, 8.506, 4.01], [-4.01, 4.253, 4.01], [-6.015, 8.506, 4.01], [-4.01, 9.924, 4.01], [2.005, 2.835, 4.01], [-8.019, 15.594, 4.01], [-2.005, 2.835, 4.01], [0.0, 4.253, 4.01], [-8.019, 11.341, 6.015], [-6.015, 12.759, 6.015], [-4.01, 5.671, 6.015], [-2.005, 7.088, 6.015], [-4.01, 11.341, 6.015], [-6.015, 7.088, 6.015], [0.0, 0.0, 6.015], [-10.024, 12.759, 6.015], [0.0, 5.671, 6.015], [2.005, 7.088, 6.015], [-0.059, 4.126, 7.834], [-7.975, 9.956, 7.995], [-8.06, 15.594, 8.023], [-3.898, 4.519, 8.129], [-4.173, 10.233, 8.133], [-10.126, 14.131, 8.031], [-2.132, 2.806, 7.994], [-5.946, 14.148, 8.138], [-5.924, 8.546, 8.032], [-2.138, 6.726, 8.64], [-2.348, 9.18, 9.344], [-0.274, 5.205, 9.94], [3.8, 5.658, 10.209], [-7.447, 11.221, 10.182], [1.575, 7.21, 10.097], [-8.026, 14.004, 10.381], [-4.388, 11.749, 10.436], [-5.866, 7.463, 10.228], [1.266, 2.125, 10.407], [-9.348, 8.888, 10.666], [-4.312, 5.339, 10.672], [-1.168, 7.328, 11.369], [-2.57, 9.762, 11.904], [-6.871, 9.255, 12.06], [-9.74, 11.485, 12.163], [1.836, 4.986, 12.255], [-1.207, 3.042, 12.218], [-2.652, 5.398, 12.936], [-5.656, 13.278, 13.13], [-4.738, 10.576, 13.147], [-4.078, 7.708, 13.23], [-8.429, 13.946, 13.27], [0.536, 7.35, 13.392], [-2.691, 12.058, 13.427], [0.035, 0.767, 13.596], [-0.793, 9.686, 14.245], [-8.661, 9.882, 14.338], [1.242, 2.872, 14.939], [-7.761, 12.191, 15.371], [2.064, 6.671, 15.412], [-7.344, 15.698, 15.45], [-1.251, 6.176, 15.305], [-6.396, 8.375, 15.568], [-2.983, 8.419, 15.678], [-5.246, 13.568, 15.969], [-4.197, 10.973, 15.949], [-1.108, 3.583, 16.33], [0.391, 8.512, 16.833], [-8.99, 14.081, 17.059], [-1.898, 9.902, 18.02], [-3.947, 7.113, 17.951], [-8.504, 9.951, 17.959], [-0.998, 1.61, 18.367], [-6.564, 12.847, 18.306], [1.004, 4.49, 18.116], [-2.416, 4.377, 19.032], [-0.414, 7.311, 19.274], [-5.226, 9.874, 19.128], [-9.82, 12.693, 19.323], [-7.284, 7.063, 18.942], [-7.797, 15.737, 19.221], [-4.962, 5.751, 20.879], [-2.914, 8.569, 21.166], [-7.408, 11.276, 21.079], [0.063, 3.082, 21.109], [-5.457, 14.232, 21.065], [1.994, 5.85, 21.214]]}}], "notes_on_the_results": {"notes": ["in cells 1, 2 and 4 the two interfaces together are rich in the semiconductor's anions, as the search could choose among a face's endings and add atoms; a real contact with fewer to draw on could have another barrier", "the chemical potentials given are in the middle of the range that the two crystals allow; the search could add or remove atoms at those, as if from a reservoir, and the interface energy includes what that gained; had the two crystals been their only source, with pure elements left over, the same cells would give about −2.7 J/m², or less if those elements reacted in turn", "in all of its cells the two crystals have mixed, so the interface isn't abrupt: the barrier there is that of the mixed layer found, and not of the contact's own crystal and face, and the interface energy includes the heat of that reaction, as far as this thin cell and short search let it go", "in cells 1 and 2 the thin contact has sheared, changed its structure or lost its order, as most atoms in its middle have left its crystal's sites, and the interface energy includes what that gained", "the calculated gap is 0.2 to 0.4 eV narrower than the measured one"]}, "run_times": ["structure search with the learned potential PET-MAD, 6 runs (181 to 212 atoms): 530 to 894 s each on 16 vCPUs (AMD EPYC, Intel Xeon).", "r²SCAN relaxation in our DFT code, 4 runs (181 to 212 atoms): 622 to 4,098 s each on 60 vCPUs (AMD EPYC, Intel Xeon).", "r²SCAN single point in our DFT code, 4 runs (181 to 212 atoms): 681 to 1,631 s each on 60 vCPUs (AMD EPYC, Intel Xeon)."]}